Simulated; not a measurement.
{"formula": "PdGe", "space_group": "Pnma", "property": "Seebeck coefficient against doping and temperature", "of": {"carriers": "holes"}, "method": {"name": "Boltzmann equation at a constant relaxation time, on HSE06's bands with spin–orbit coupling, as our own script fitted them to its levels and r²SCAN's", "program": "The DFT code and BoltzTraP2 26.3.1", "known_error": "In our tests on five undoped semimetals at 300 K, it had the wrong sign in two, and missed the measured coefficients by 8 to 79 μV/K, while it gave another, Fe₂VAl, a false gap of about 1 eV. In later tests with the DFT code on ScAs and WSi₂, whose bands overlap by over 1 eV, it had the right signs, and missed their small coefficients by up to 7 μV/K. Our only test on a doped crystal whose bands overlap by over 0.1 eV in r²SCAN was Cu₃SbSe₄, which is really a semiconductor, and there it missed measured coefficients by up to 370 μV/K."}, "notes": ["Each mass is that of one parabolic band with as many holes and the same conductivity or Seebeck coefficient. Those are of the holes alone, and count the undoped crystal's own among them.", "The values without an axis are for grains of all orientations side by side.", "While one sign of carrier conducts, the coefficient depends on how the relaxation time changes with energy, and not on its length. The second set of values has scattering in proportion to the density of states, which in doped crystals missed measurements by more, nearly always falling short, and sometimes had the wrong sign. Among undoped semimetals it had the measured sign in CoSi, NbP, NbAs, TaAs and ScAs, but on r²SCAN's bands not in Fe₂VAl.", "Doping only moves the Fermi level in the static crystal's bands, which is crude at 10²¹ per cm³. Phonon drag and polarons are left out, and whether the crystal can be so doped or so heated isn't calculated."], "caution": "Some of these results are doubtful; see the notes after them.", "values": {"seebeck_coefficient_microvolt_per_K": null}, "structure": {"cell": {"a": 5.764, "b": 3.572, "c": 6.27}, "sites": [["Pd", "4c", 0.0032, 0.25, 0.191], ["Ge", "4c", 0.1853, 0.25, 0.5786]], "relaxed_in": "r²SCAN", "starting_structure": "a measured one from the Crystallography Open Database"}, "ground_state": {"method": "r²SCAN", "program": "dft", "energy_above_hull_meV_per_atom": 0, "magnetic_order": "none"}, "notes_on_the_results": {"notes": ["The interpolation misses further points by about 22 meV, which is more than our check allows. So the figures are only a guide, and aren't counted as this crystal's values.", "The bands are r²SCAN's, corrected by a fit to HSE06's own levels at 54 k-points. Near the edges the fit misses a point that is left out of it by about 10 meV, on average.", "The bands have an overlap of 2.60 eV, against an overlap of 2.24 eV in r²SCAN with spin–orbit coupling. A narrow gap or an overlap can change much with the method, and these results with it. HSE06 was made self-consistent on a thin k-mesh, which can widen a narrow gap by about 0.05 eV.", "Within 0.3 eV of their top, the valence bands have maxima at a point near k = (0.4, 0, 0.13) (4 valleys). Here k is in the reciprocal axes of the conventional cell. Valleys with a barrier of under 15 meV between them count as one.", "BoltzTraP2 interpolated the bands from 840 k-points that symmetry leaves distinct, and misses further points in and around the overlap by about 22 meV.", "If the real crystal has a gap, even HSE06 may leave it too narrow or closed, since the structure was relaxed without one, which can move the bonds that set it.", "The undoped crystal's own electrons and holes change the coefficient by 10 μV/K or more up to 10²¹ per cm³ at 300 K, up to 10²¹ at 600 K and up to 10²¹ at 900 K, and the second set's often at heavier doping and lower temperature too. Those values, of which some even have their sign reversed, hang on the overlap, and on giving electrons and holes the same relaxation time.", "The undoped values hang on the overlap, and the coefficient above all on the assumption that electrons and holes have the same relaxation time. At 300, 600 and 900 K the two sets disagree even in its sign, so the bands alone don't settle it.", "No doping that was calculated gives the coefficient the carriers' own sign, so they have no power factor."]}, "run_times": {"this_property": ["r²SCAN+SOC single point with band energies, 14 runs (8 atoms, 400 k-points): from 17 s (bands at 12 k-points) to 27 s (bands at 85 k-points) on 16 vCPUs (AMD EPYC), summing to 5.5 min.", "Gaussian-process model of a hybrid's correction to the bands, 4 runs: 1 to 2 s each on 4 vCPUs, summing to 6 s.", "HSE06+SOC single point with band energies, 3 runs (8 atoms, 45 k-points, light settings): from 4.4 min (bands at 12 k-points) to 6.6 min (bands at 18 k-points) on 16 vCPUs (AMD EPYC), summing to 16 min.", "BoltzTraP2, band interpolation and Boltzmann transport (8 atoms, 10 bands, 840 irreducible k-points): 31 s on 4 vCPUs (Intel Xeon).", "BoltzTraP2, band interpolation and search for valleys (8 atoms, 10 bands, 840 irreducible k-points): 29 s on 4 vCPUs (Intel Xeon).", "Together these used 5.9 vCPU-hours."]}}